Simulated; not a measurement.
{"formula": "Ge7Si25", "space_group": "P1", "property": "point defect", "of": {"defect": "P on Ge's site", "site": ["Ge", "1a", 0.8729, 0.3722, 0.751]}, "method": {"name": "r²SCAN supercell at one k-point, searched from several starting structures in PBEsol, corrected for its size, and set against HSE06's band edges", "program": "VASP 6.6.1, with our DFT code for the band edges and the permittivity, and pydefect 0.10.1 for the correction", "known_error": "Twenty donors' levels were 0.15 eV from measured ones on average, but the seven deeper than 0.1 eV were 0.4 off and the worst 1.4; formation energies were 0.5 eV off for Schottky and Frenkel pairs, nearly all in halides, and a like calculation of neutral oxygen vacancies was 0.8 eV off."}, "notes": ["Only the nearest neighbours are listed, so longer bonds may be left out."], "caution": "Some of these results are doubtful; see the notes after them.", "structure": {"cell": {"a": 6.721, "b": 6.722, "c": 15.523, "alpha": 90, "beta": 90, "gamma": 70.53}, "sites": [["Ge", "1a", 0, 0, 0], ["Ge", "1a", 0.0003, 0.5004, 0.1248], ["Ge", "1a", 0.3725, 0.873, 0.7513], ["Ge", "1a", 0.3789, 0.8723, 0.2521], ["Ge", "1a", 0.8712, 0.3775, 0.2544], ["Ge", "1a", 0.8729, 0.3722, 0.751], ["Ge", "1a", 0.9951, 0.9949, 0.2534], ["Si", "1a", -0.0001, 0.4999, 0.3804], ["Si", "1a", -0.0005, 0.4994, 0.625], ["Si", "1a", -0.0003, 0.4998, 0.8767], ["Si", "1a", 0.3733, 0.3736, 0.3782], ["Si", "1a", 0.373, 0.3732, 0.6259], ["Si", "1a", 0.3732, 0.3735, 0.8771], ["Si", "1a", 0.3729, 0.8734, 0.5022], ["Si", "1a", 0.3786, 0.8727, 0.0012], ["Si", "1a", 0.3792, 0.3729, 0.1258], ["Si", "1a", 0.4953, 0.4953, 0.2525], ["Si", "1a", 0.4949, 0.4948, 0.7514], ["Si", "1a", 0.5003, 0.0002, 0.1249], ["Si", "1a", 0.4998, -0.0002, 0.3795], ["Si", "1a", 0.4995, -0.0004, 0.625], ["Si", "1a", 0.4999, -0.0003, 0.8775], ["Si", "1a", 0.5, 0.4998, 0.0009], ["Si", "1a", 0.4995, 0.4995, 0.5021], ["Si", "1a", 0.8705, 0.8768, 0.1257], ["Si", "1a", 0.8716, 0.3773, 0.9991], ["Si", "1a", 0.8722, 0.8719, 0.3808], ["Si", "1a", 0.8722, 0.8718, 0.8747], ["Si", "1a", 0.8733, 0.3726, 0.5026], ["Si", "1a", 0.8728, 0.8726, 0.6259], ["Si", "1a", 0.9948, 0.9947, 0.7506], ["Si", "1a", 0.9995, 0.9994, 0.503]], "relaxed_in": "r²SCAN", "starting_structure": "a calculated one from the Open Quantum Materials Database"}, "values": {"host_band_gap_eV": 1.06, "stable_charges": [1, 0], "transition_levels": [{"charges": "+1/0", "above_valence_band_eV": 1.04, "below_conduction_band_eV": 0.03, "kind": "shallow donor"}], "formation_energy_with_fermi_level_at_valence_band_top_eV": {"+1": -0.18, "0": 0.85}, "formation_energy_with_fermi_level_in_mid_gap_eV": 0.35, "growth_for_these_energies": {"favours_the_defect": "most", "chemical_potentials_from_elements_at_0_K_eV": {"P": -0.36, "Ge": 0.0}, "in_equilibrium_with": ["the phases into which the crystal would decompose, in its place", "elemental Si", "solid SiP from the Materials Project"]}}, "ground_state": {"method": "r²SCAN", "program": "our DFT code", "energy_above_hull_meV_per_atom": 6, "magnetic_order": "none"}, "notes_on_the_results": {"notes": ["Charges from +1 to −1 were calculated, in a supercell of 96 atoms whose images lie 11.0 Å apart. There, at one mean-value k-point, away from Γ, VASP relaxed nine defect structures with PBEsol, and then, with r²SCAN, the best at each charge that the defect held. A relaxation stops, often at its first step in the second functional, once it is predicted to gain under 4 meV more in the first or 8 meV in the second, and that gain is counted. One that runs out of steps may have up to 50 meV left. The size correction (after Kumagai and Oba) uses a static permittivity of 12.3. Of three sites it is on the one that is lowest at a charge of +1, by 0.02 and 0.03 eV in PBEsol. Its other charges were started only there, and on another site its levels may differ. Of the seven sites that Ge has, only three were calculated.", "Aligned by the mean electrostatic potential, HSE06's valence-band top lies 0.23 eV below r²SCAN's, and its conduction-band bottom 0.11 eV above r²SCAN's, whose gap is 0.72 eV with the supercell's settings. Unless it is said below, a deep level stays put while those edges move, so its depth changes by that edge's shift.", "The level (+1/0) is shallow: no deeper state of its electron was found by a search that began in PBEsol, and a hydrogen-like model with a calculated band mass of 0.3 free-electron masses binds it by roughly 0.027 eV.", "At a charge of +1, it has 4 Si at 2.34 Å, where Ge had 4 Si at 2.40 Å.", "These energies put the crystal 6 meV per atom above its competing phases of other formulas, which is within the functional's error, so it is taken as level with them, which narrows the chemical potentials' range or fixes them.", "At a charge of −1 the extra electrons spread widely from each of the search's usual starting structures that settled in PBEsol, whose conduction band lies too low. So three distorted starting structures were relaxed again at a k-point where that band lies 0.25 eV higher. None gave a settled structure with those electrons localised in the gap. A DX centre isn't ruled out.", "With the Fermi level less than 0.18 eV above the valence-band top its energy is below zero, so it would form until it had pushed the Fermi level back.", "The remaining notes are on the crystal's structure and ground state.", "At its size, the gap in r²SCAN is typically 20 to 40% too narrow, by our tests, and can be under half the real one."]}, "run_times": {"this_property": ["Our DFT code, r²SCAN single point (32 atoms, 18 k-points): 12 s on 16 vCPUs (AMD EPYC).", "Our DFT code, HSE06 single point with band energies (32 atoms, 18 k-points, bands at 4 k-points): 5.1 min on 32 vCPUs (AMD EPYC).", "Our DFT code, r²SCAN single point with band energies (32 atoms, 40 k-points, bands at 4 k-points): 24 s on 16 vCPUs (AMD EPYC).", "Our DFT code, r²SCAN DFPT Γ-point phonons, permittivity and Born charges with their ground state (32 atoms, 32 k-points, 147-point k-mesh for the density and further k-points of its own for the field's response): 22 min on 16 vCPUs (AMD EPYC).", "pydefect, finite-size charge corrections, 8 runs: 2 to 4 s each on 4 vCPUs (AMD EPYC), summing to 23 s.", "Its runs, timed or not, include those on the perfect crystal, and any on an element, but not those behind its hull of competing phases."]}}